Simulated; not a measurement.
{"formula": "Ti5Te", "space_group": "Cmmm", "property": "magnetic moments under pressure", "method": {"name": "r²SCAN, from cells of slightly less and more volume with the shape and atoms relaxed, at 0 K", "program": "dft", "known_error": "In our tests of r²SCAN on three strongly magnetic metals, the net moment's fall with pressure was within 12% of the measured one in two of them, but three times too small in YFe₂, and in 29 crystals whose d ln m/d ln V was 1 or more, another meta-GGA found no magnetic order in half, and typically differed by a factor of two in the rest."}, "notes": ["The values leave out spin–orbit coupling.", "The remaining notes are on the crystal's structure and ground state.", "r²SCAN can give a metal moments that are too large, or that the real one lacks, and can choose the wrong order."], "values": {"log_moment_slope_with_log_volume": 2.54, "hydrostatic_bulk_modulus_GPa": 107}, "structure": {"cell": {"a": 4.103, "b": 13.102, "c": 3.983}, "sites": [["Ti", "2a", 0, 0, 0], ["Ti", "4i", 0, 0.3268, 0], ["Ti", "4j", 0, 0.1728, 0.5], ["Te", "2c", 0.5, 0, 0.5]], "relaxed_in": "r²SCAN", "starting_structure": "a calculated one from the Alexandria database"}, "ground_state": {"method": "r²SCAN", "program": "dft", "energy_above_hull_meV_per_atom": 75, "magnetic_order": "antiferromagnetic"}, "notes_on_the_results": {"notes": ["With 2% less and more volume (steps of 0.02 in ln V), and the shape and atoms relaxed, in the same magnetic order, the pressure changes by +2.23 and −2.05 GPa, which is a bulk modulus of 107 GPa. Each 1% of volume changes a by 0.26%, b by 0.33% and c by 0.41%.", "The integral of the spin density's size, which is 0.33 μB per atom, changes by −5.25% when squeezed and by +4.93% when stretched, so d ln m/d ln V is 2.54."]}, "run_times": {"this_property": ["r²SCAN relaxation in a fixed cell, 9 runs (12 atoms, 384 k-points, spin-polarised): from 39 s (1 step) to 77 s (3 steps) on 16 vCPUs (AMD EPYC), summing to 8.9 min."]}}